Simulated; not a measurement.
{"formula": "C7NBrF4", "space_group": "Pna2_1", "property": "spin–orbit splittings at the band edges", "method": {"name": "r²SCAN with spin–orbit coupling", "program": "dft", "known_error": "In our tests on 11 semiconductors with no atom heavier than tellurium, r²SCAN's split-off energies were typically 5% under the measured ones (in Carrier and Wei, arXiv:cond-mat/0403409), while its gaps are usually too narrow, and its spin splittings have had only one test against measurement (Sakano et al., arXiv:1205.3005)."}, "notes": ["The bands, and so the gap, were made self-consistent with spin–orbit coupling, with no atom moved.", "Coordinates of k are in the reciprocal axes of the conventional cell.", "The remaining notes are on the crystal's structure and ground state.", "In a crystal of molecules, the gap in r²SCAN+rVV10 was typically 35 to 45% narrower than by G₀W₀ in our tests."], "values": {"r²SCAN_gap_without_the_coupling_eV": 3.45, "r²SCAN_gap_with_the_coupling_eV": 3.44, "valence_top_at": "near k = (0.13, 0, 0)", "conduction_bottom_at": "near k = (0.13, 0, 0)", "valence_spin_splitting_meV": 10, "valence_spin_splitting_coefficient_α_eV_Å": 0.09, "conduction_spin_splitting_meV": 0, "conduction_spin_splitting_coefficient_α_eV_Å": "under 0.05"}, "structure": {"cell": {"a": 14.193, "b": 8.222, "c": 6.024}, "sites": [["C", "4a", 0.0795, 0.23, 0], ["C", "4a", 0.0908, 0.3673, 0.1299], ["C", "4a", 0.113, 0.0801, 0.0721], ["C", "4a", 0.1336, 0.3574, 0.3385], ["C", "4a", 0.1417, 0.4968, 0.4743], ["C", "4a", 0.1562, 0.0693, 0.2788], ["C", "4a", 0.1665, 0.206, 0.4098], ["N", "4a", 0.1461, 0.6102, 0.5872], ["Br", "4a", 0.1062, 0.8974, 0.8896], ["F", "4a", 0.0366, 0.2438, 0.8047], ["F", "4a", 0.0612, 0.5101, 0.0552], ["F", "4a", 0.1904, 0.9288, 0.3508], ["F", "4a", 0.2101, 0.193, 0.6038]], "relaxed_in": "r²SCAN+rVV10", "starting_structure": "a measured one from the Crystallography Open Database"}, "ground_state": {"method": "r²SCAN+rVV10", "program": "dft", "energy_above_hull_meV_per_atom": 343, "magnetic_order": "none"}, "notes_on_the_results": {"notes": ["Without the coupling, neither edge is a threefold level that lies clear of the other bands, so no split-off energy is given.", "Spins at the valence edge: the band's two branches lie 10 meV apart. The edge lies 0.055 Å⁻¹ from Γ, where time reversal makes them meet, and 2.3 meV higher than the band there. Near Γ they part by 2αk, with a linear coefficient α of 0.09 eV Å along [1 0 0] and next to nothing across it. The spins keep mostly to one axis, along [0 1 0]. Their component along it makes up 100% of their squared length, with each direction of k weighted by its splitting squared. Rashba's pattern makes up 48% of the spins' squared length, with the same weights.", "Spins at the conduction edge: the band's two branches lie within 1 meV of each other. Near Γ they have no splitting that is linear in k, or one with a coefficient under 0.05 eV Å.", "The remaining notes are on the crystal's structure and ground state.", "Its volume ends 6% smaller than in the measured structure from which it began. The calculation leaves out thermal and zero-point expansion."]}, "run_times": {"this_property": ["r²SCAN single point (52 atoms, 18 k-points): 44 s on 4 vCPUs (Intel Xeon).", "r²SCAN single point (52 atoms, 60 k-points): 35 s on 16 vCPUs (Intel Xeon).", "r²SCAN single point with band energies, 2 runs (52 atoms, 18 k-points): 22 s (bands at 7 k-points) and 75 s (bands at 80 k-points) on 16 vCPUs (Intel Xeon).", "r²SCAN+SOC single point with band energies (52 atoms, 18 k-points, with a search for the band edges over many further k-points): 6.3 min on 16 vCPUs (Intel Xeon).", "Together these used 2.3 vCPU-hours."]}}